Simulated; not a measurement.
{"formula": "La3Au2Sn4", "space_group": "C2/m", "property": "Mössbauer parameters", "of": {"nucleus": "119Sn"}, "method": {"name": "r²SCAN", "program": "dft", "known_error": "In our tests its isomer shifts missed 27 measured ones by 0.12 mm/s on average, and its splittings were typically a quarter off, and too large for tin(II)."}, "notes": ["The parameters are for atoms at rest. Velocities are for the γ ray of 23.87 keV. The splitting has the sign of eQVzz, for the excited level's tabulated quadrupole moment Q of −132 mb (Stone, IAEA, INDC(NDS)-0833, 2021). A site's number counts its element's sites in the structure's order.", "The isomer shift is against CaSnO₃ or SnO₂, from the density at the nucleus by a straight line that is fitted to the measured shifts of 27 sites. How well it ranks similar crystals hasn't been tested.", "Spin–orbit coupling is left out, which can move the gradients at and beside Au and Sn. In our tests it moved some heavy elements' by next to nothing, and Bi's in Bi₂Se₃ by over half.", "Where the asymmetry is near 1, the signs and Vzz's axis say little."], "caution": "The crystal's structure or ground state is in some doubt; see the notes after the results.", "values": {"sites": {"Sn1": {"isomer_shift_mm_per_s": 1.8, "quadrupole_splitting_mm_per_s": -0.77, "Vzz_1e21_V_per_m2": 8.97, "asymmetry": 0.45, "Vzz_axis": "towards a neighbouring Sn"}, "Sn2": {"isomer_shift_mm_per_s": 1.93, "quadrupole_splitting_mm_per_s": -1.07, "Vzz_1e21_V_per_m2": 11.4, "asymmetry": 0.94, "Vzz_axis": "along b"}}, "mean_isomer_shift_mm_per_s": 1.86}, "structure": {"cell": {"a": 12.025, "b": 4.694, "c": 9.204, "beta": 102.75}, "sites": [["La", "2a", 0, 0, 0], ["La", "4i", 0.3321, 0, 0.3372], ["Au", "4i", 0.3654, 0, 0.6931], ["Sn", "4i", 0.0441, 0, 0.3688], ["Sn", "4i", 0.3031, 0, 0.9576]], "relaxed_in": "r²SCAN", "starting_structure": "a calculated one from the Alexandria database"}, "ground_state": {"method": "r²SCAN", "program": "dft", "energy_above_hull_meV_per_atom": 26, "magnetic_order": "none"}, "notes_on_the_results": {"notes": ["By Löwdin's projections, Sn1's valence shell holds 1.41 s and 3.12 p electrons, of which the p orbital along the axis of Vzz holds 0.91 electrons, and the two across it 1.11 each on average; Sn2's valence shell holds 1.38 s and 2.95 p electrons, of which the p orbital along the axis of Vzz holds 0.84 electrons, and the two across it 1.05 each on average. These counts move charge from anions to cations, so they compare only between sites with like neighbours, and to about 0.03 electron. In our tests such counts followed large changes of a gradient, but not always those of about 10%. In a few test crystals an s electron was worth about +3.6 mm/s of shift, and a p electron −0.4.", "The remaining notes are on the crystal's structure and ground state.", "The crystal's relaxation moved far from the starting structure."]}, "run_times": {"this_property": ["r²SCAN single point with electric field gradients, 2 runs (9 atoms): 29 s (768 k-points) and 51 s (1,620 k-points) on 16 vCPUs (Intel Xeon).", "r²SCAN single point (9 atoms, 384 k-points): 30 s on 16 vCPUs (Intel Xeon).", "Together these used 29 vCPU-minutes."]}}